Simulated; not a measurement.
{"material": "amorphous Ga₀.₇Nb₀.₃O₁.₈ on monolayer MoS₂", "family": "amorphous insulators on monolayer channels", "design": {"channel": "MoS2", "host": "Ga", "guest": "Nb", "share": 0.3, "nitrogen": 0}, "what": "one periodic stack of amorphous Ga₀.₇Nb₀.₃O₁.₈ and monolayer MoS₂, with two interfaces", "formula": "Ga31Mo12Nb13H8O83S24", "method": "A stack is periodic, with one perfect trigonal prismatic sheet of 12 formula units between the two faces of a film of the insulator. The film was melted and quenched alone by the learned potential PET-MAD, with every mass set to 25 u, and four hydrogens on each face, which extra anions balance (two H₂O in an oxide). Restraints kept it within 21 Å, the anions apart, and each hydrogen on an anion near its face. That potential, with D3's dispersion, laid the sheet on the film and set the stack's height. Then r²SCAN+rVV10 relaxed its atoms for up to about eight steps at Γ, and r²SCAN at one other k-point lined up the sheet and the film's middle by the potentials at their atoms. The insulator's edges are medians over 6 cells of the glass alone, which PET-MAD quenched and r²SCAN relaxed. They are from PBE0 with 1/ε∞ of exact exchange, in one snapshot of PET-MAD's zero-point and 300 K vibrations. The sheet is cut from the 2H crystal, as r²SCAN+rVV10 relaxes that. Its edges are the free sheet's in HSE06, each moved as spin–orbit coupling moves r²SCAN's. The code is our DFT code, but for the crystal, the spin–orbit shifts and the glass's ε∞, which are VASP's.", "check_against_measurements": {"summary": "This method failed its check, against 20 barriers for holes by photoemission on MoS₂ and WS₂ of one or more layers. A change of insulator was 1.31 eV off (root mean square), where 0.5 was allowed and predicting no change gives 1.28. The values were 1.0 eV off, and the worst, one each of TiO₂ and ZnO, 2.5 eV. Three changes of channel on silica were 0.95 eV off, against 0.57. Six conduction edges by internal photoemission were from 0.4 eV too low to 1.4 eV too high. These figures are from before hydrogen was tethered to the anions in the melt. The channel's gap, which the barrier for electrons subtracts, is unchecked, as are the density, the permittivity and the bonds.", "properties": {}}, "caveats": ["The barriers rest on the dipoles of the film's faces, which the potential and the assumed amount of hydrogen set, and the standard errors leave that out. The potential feels no long-range field, and nothing keeps a film unpolarised. So a stack's barriers are for the film's middle, between faces whose own can differ by 2 eV. An insulator that is grown on a sheet may meet it quite differently, and its screening of the sheet's gap isn't included.", "A stack has a gap if r²SCAN gives it over 0.3 eV at its one k-point. The others are averaged in, and the mean is unsound if they are the majority.", "By our own rule, a cell is partly crystallised if its cations' strongest Bragg peak is over half a perfect crystal's. Glassy ones have 0.15 to 0.4 of it, and some lie between.", "The hybrid's gaps of these glasses can miss those of real films by about 2 eV either way. Silica's is 9.9 eV against a measured 8.9 (Afanas'ev and Stesmans, 2000).", "The quick quench leaves defects in some films, such as molecules of water, or silicon with under four anions."], "this_stack": {"electron_barrier_ev": 0.861, "hole_barrier_ev": 2.953, "r2scan_gap_at_one_k_point_ev": 1.617}, "mean_of_all_stacks": {"electron_barrier_ev": 1.098, "hole_barrier_ev": 2.716, "percent_with_a_gap": 100.0}, "partly_crystallised": false, "strongest_bragg_peak_of_the_cations": 0.212, "closest_pair_across_without_hydrogen": {"atoms": "S–O", "angstrom": 2.93}, "hydrogens_on_no_anion": 0, "oxygens_with_two_or_more_hydrogens": 1, "quench_ps": 15.0, "structure_from_learned_potential": {"lattice_angstrom": [[11.0, 0.0, 0.0], [-5.5, 9.526, 0.0], [0.0, 0.0, 25.906]], "sites_fractional": [["Mo", 0.1571, 0.6635, 0.0583], ["S", 0.8223, 0.3294, 0.9975], ["S", 0.8236, 0.329, 0.1172], ["Mo", 0.3227, 0.9961, 0.0583], ["S", 0.9893, 0.6631, 0.999], ["S", 0.9888, 0.6634, 0.1179], ["Mo", 0.155, 0.1614, 0.057], ["S", 0.8231, 0.8307, 0.9978], ["S", 0.8221, 0.8304, 0.1178], ["Mo", 0.323, 0.4963, 0.0567], ["S", 0.9883, 0.1618, 0.9972], ["S", 0.9895, 0.1628, 0.1172], ["Mo", 0.489, 0.83, 0.0581], ["S", 0.1561, 0.4974, 0.9973], ["S", 0.1577, 0.4952, 0.1169], ["Mo", 0.489, 0.3292, 0.0573], ["S", 0.1568, 0.9949, 0.9978], ["S", 0.156, 0.9971, 0.118], ["Mo", 0.6561, 0.6641, 0.0573], ["S", 0.3226, 0.3288, 0.9969], ["S", 0.3208, 0.329, 0.1164], ["Mo", 0.8221, 0.996, 0.0576], ["S", 0.4899, 0.665, 0.9973], ["S", 0.4885, 0.6622, 0.1176], ["Mo", 0.6557, 0.1624, 0.0577], ["S", 0.3229, 0.8302, 0.9984], ["S", 0.3232, 0.8304, 0.1186], ["Mo", 0.8227, 0.4956, 0.0578], ["S", 0.4885, 0.1617, 0.9978], ["S", 0.4897, 0.1643, 0.1179], ["Mo", 0.9895, 0.8307, 0.058], ["S", 0.6567, 0.4968, 0.9975], ["S", 0.6561, 0.4976, 0.1165], ["Mo", 0.9896, 0.3291, 0.0571], ["S", 0.6552, 0.9956, 0.9979], ["S", 0.6561, 0.9965, 0.1179], ["O", 0.2465, 0.6539, 0.7269], ["Ga", 0.0754, 0.4206, 0.263], ["Ga", 0.9072, 0.7624, 0.7132], ["Nb", 0.2926, 0.8604, 0.2921], ["O", 0.0164, 0.4997, 0.2138], ["Ga", 0.0962, 0.9909, 0.2682], ["O", 0.2636, 0.1872, 0.6365], ["O", 0.0056, 0.2005, 0.3521], ["O", 0.0258, 0.4614, 0.3236], ["O", 0.52, 0.2959, 0.4723], ["Nb", 0.2771, 0.5643, 0.4256], ["O", 0.9682, 0.8264, 0.8924], ["O", 0.0724, 0.6135, 0.5082], ["O", 0.3495, 0.5847, 0.3609], ["O", 0.1181, 0.6933, 0.8876], ["O", 0.1518, 0.8615, 0.2505], ["O", 0.9419, 0.812, 0.5239], ["O", 0.4699, 0.1714, 0.5718], ["Nb", 0.9929, 0.7453, 0.8305], ["O", 0.909, 0.9528, 0.265], ["O", 0.6884, 0.4644, 0.5933], ["O", 0.0186, 0.9326, 0.6788], ["Nb", 0.6327, 0.473, 0.2575], ["O", 0.7121, 0.4404, 0.3178], ["Ga", 0.406, 0.6148, 0.2919], ["O", 0.795, 0.3889, 0.5023], ["Ga", 0.0533, 0.8236, 0.3825], ["O", 0.5399, 0.1978, 0.385], ["O", 0.7634, 0.1711, 0.3187], ["Ga", 0.7775, 0.7845, 0.2975], ["O", 0.5266, 0.2297, 0.6693], ["Ga", 0.948, 0.4954, 0.4563], ["Ga", 0.9423, 0.2239, 0.755], ["O", 0.8675, 0.2616, 0.6948], ["O", 0.4803, 0.4105, 0.2123], ["O", 0.3529, 0.7393, 0.2677], ["Ga", 0.8773, 0.4683, 0.759], ["O", 0.436, 0.0498, 0.2843], ["O", 0.831, 0.0698, 0.7908], ["O", 0.7005, 0.3302, 0.7378], ["O", 0.5823, 0.7566, 0.7708], ["Nb", 0.1127, 0.6762, 0.5743], ["O", 0.6719, 0.1341, 0.5238], ["O", 0.6181, 0.9177, 0.5722], ["O", 0.9165, 0.812, 0.7823], ["O", 0.4037, 0.3776, 0.553], ["Ga", 0.2939, 0.5973, 0.6663], ["O", 0.378, 0.4873, 0.4644], ["O", 0.2634, 0.4519, 0.261], ["Ga", 0.9131, 0.313, 0.3624], ["O", 0.4858, 0.6844, 0.6672], ["O", 0.809, 0.3474, 0.4112], ["Ga", 0.2829, 0.8809, 0.4698], ["O", 0.8788, 0.5533, 0.8204], ["Ga", 0.2263, 0.048, 0.6868], ["O", 0.2955, 0.2563, 0.4078], ["O", 0.1898, 0.1427, 0.5066], ["Ga", 0.7883, 0.5567, 0.3726], ["O", 0.9722, 0.2261, 0.2446], ["O", 0.9648, 0.6894, 0.6031], ["O", 0.2584, 0.583, 0.8444], ["O", 0.795, 0.6694, 0.2413], ["O", 0.673, 0.6132, 0.5094], ["Nb", 0.6543, 0.1644, 0.6812], ["O", 0.9805, 0.4581, 0.5951], ["Ga", 0.1173, 0.1347, 0.3802], ["O", 0.7049, 0.0822, 0.427], ["O", 0.1746, 0.1548, 0.2337], ["Ga", 0.4692, 0.3193, 0.3736], ["Nb", 0.7913, 0.6684, 0.5655], ["O", 0.5607, 0.4709, 0.7729], ["O", 0.9744, 0.6354, 0.7172], ["O", 0.7247, 0.4021, 0.2166], ["Ga", 0.7907, 0.3779, 0.5734], ["Ga", 0.3497, 0.2976, 0.4835], ["Ga", 0.5776, 0.1133, 0.3312], ["O", 0.7465, 0.9179, 0.3375], ["O", 0.0603, 0.1834, 0.7155], ["O", 0.1311, 0.0052, 0.3392], ["Ga", 0.2538, 0.3127, 0.6981], ["O", 0.2502, 0.9014, 0.6826], ["Ga", 0.5745, 0.5927, 0.4522], ["Ga", 0.2104, 0.5241, 0.7788], ["O", 0.0139, 0.4085, 0.7766], ["Nb", 0.4863, 0.0107, 0.5638], ["O", 0.1435, 0.9056, 0.4457], ["O", 0.7437, 0.773, 0.604], ["Ga", 0.1724, 0.7673, 0.7295], ["O", 0.4935, 0.918, 0.3564], ["O", 0.7224, 0.6715, 0.6989], ["O", 0.2868, 0.867, 0.5459], ["O", 0.3104, 0.7348, 0.4483], ["O", 0.7483, 0.2176, 0.611], ["O", 0.4459, 0.3441, 0.3051], ["Nb", 0.6333, 0.2169, 0.4594], ["Nb", 0.452, 0.3161, 0.6092], ["Ga", 0.9913, 0.3258, 0.6363], ["O", 0.9453, 0.1474, 0.6094], ["O", 0.5868, 0.6409, 0.2866], ["Ga", 0.32, 0.3185, 0.2515], ["Nb", 0.635, 0.9161, 0.3935], ["Ga", 0.6861, 0.9422, 0.7535], ["O", 0.75, 0.9527, 0.6822], ["O", 0.8894, 0.0391, 0.5139], ["O", 0.939, 0.6297, 0.416], ["Ga", 0.6236, 0.8299, 0.6318], ["O", 0.461, 0.0288, 0.4771], ["O", 0.0847, 0.4444, 0.431], ["Ga", 0.792, 0.0824, 0.5601], ["Ga", 0.9426, 0.0456, 0.6674], ["O", 0.5888, 0.7588, 0.4333], ["Ga", 0.5171, 0.3182, 0.7314], ["O", 0.6065, 0.5016, 0.3993], ["O", 0.1656, 0.811, 0.7971], ["O", 0.3175, 0.1968, 0.7355], ["O", 0.4657, 0.4277, 0.6726], ["O", 0.1811, 0.4075, 0.6546], ["O", 0.9772, 0.9971, 0.4216], ["O", 0.1945, 0.7966, 0.3525], ["O", 0.8743, 0.7419, 0.3465], ["Nb", 0.5498, 0.6012, 0.7309], ["Ga", 0.8787, 0.0907, 0.2988], ["O", 0.323, 0.4709, 0.7437], ["O", 0.2499, 0.6691, 0.6119], ["Nb", 0.017, 0.989, 0.4904], ["O", 0.5079, 0.0029, 0.6345], ["O", 0.5906, 0.0342, 0.7333], ["H", 0.8861, 0.6785, 0.2357], ["H", 0.0725, 0.6005, 0.214], ["H", 0.0378, 0.1977, 0.2305], ["H", 0.8233, 0.4255, 0.2206], ["H", 0.9193, 0.8785, 0.8935], ["H", 0.1736, 0.6531, 0.8723], ["H", 0.0731, 0.6407, 0.9184], ["H", 0.3589, 0.6398, 0.8477]]}, "structure_after_r2scan": {"lattice_angstrom": [[11.0, 0.0, 0.0], [-5.5, 9.526, 0.0], [0.0, 0.0, 25.906]], "sites_fractional": [["Mo", 0.1534, 0.6591, 0.0579], ["S", 0.8188, 0.3251, 0.9969], ["S", 0.8203, 0.3253, 0.1174], ["Mo", 0.3193, 0.9926, 0.0579], ["S", 0.986, 0.6586, 0.998], ["S", 0.9854, 0.6596, 0.1177], ["Mo", 0.1523, 0.1585, 0.0566], ["S", 0.8197, 0.827, 0.997], ["S", 0.8192, 0.826, 0.1175], ["Mo", 0.3199, 0.4925, 0.0564], ["S", 0.9853, 0.1587, 0.9966], ["S", 0.9868, 0.1593, 0.1172], ["Mo", 0.4861, 0.8257, 0.0578], ["S", 0.1528, 0.4933, 0.9966], ["S", 0.1546, 0.4914, 0.117], ["Mo", 0.4859, 0.3259, 0.0571], ["S", 0.1535, 0.9919, 0.9969], ["S", 0.152, 0.9929, 0.1177], ["Mo", 0.653, 0.6595, 0.0568], ["S", 0.3195, 0.3253, 0.9963], ["S", 0.3174, 0.3248, 0.1164], ["Mo", 0.8192, 0.9928, 0.0573], ["S", 0.4867, 0.6605, 0.9967], ["S", 0.486, 0.6579, 0.1176], ["Mo", 0.6526, 0.1592, 0.0576], ["S", 0.3199, 0.8262, 0.9978], ["S", 0.3196, 0.8258, 0.1184], ["Mo", 0.819, 0.4915, 0.0573], ["S", 0.4857, 0.1585, 0.9973], ["S", 0.4862, 0.1604, 0.1181], ["Mo", 0.9862, 0.8266, 0.0572], ["S", 0.653, 0.4923, 0.9967], ["S", 0.653, 0.4934, 0.1165], ["Mo", 0.9864, 0.3258, 0.0569], ["S", 0.652, 0.9924, 0.9974], ["S", 0.6531, 0.9927, 0.118], ["O", 0.2486, 0.6539, 0.7257], ["Ga", 0.0728, 0.4226, 0.2629], ["Ga", 0.9096, 0.7607, 0.7112], ["Nb", 0.293, 0.8633, 0.2937], ["O", 0.0113, 0.5005, 0.2144], ["Ga", 0.0965, 0.9918, 0.2683], ["O", 0.2657, 0.1885, 0.6364], ["O", 0.0072, 0.2014, 0.3522], ["O", 0.0239, 0.4617, 0.3241], ["O", 0.5221, 0.2942, 0.4748], ["Nb", 0.2791, 0.5664, 0.4261], ["O", 0.9722, 0.829, 0.89], ["O", 0.0704, 0.6169, 0.5089], ["O", 0.3485, 0.5833, 0.3612], ["O", 0.1223, 0.701, 0.8859], ["O", 0.1509, 0.8612, 0.2522], ["O", 0.9423, 0.8204, 0.5255], ["O", 0.4667, 0.1648, 0.5734], ["Nb", 0.9974, 0.7494, 0.8282], ["O", 0.9089, 0.9528, 0.2661], ["O", 0.6905, 0.4644, 0.5931], ["O", 0.0211, 0.9324, 0.6778], ["Nb", 0.6283, 0.4721, 0.2583], ["O", 0.6989, 0.4348, 0.3213], ["Ga", 0.404, 0.6149, 0.2921], ["O", 0.7995, 0.3883, 0.5029], ["Ga", 0.0526, 0.8241, 0.3828], ["O", 0.5394, 0.1981, 0.3866], ["O", 0.7626, 0.1697, 0.3204], ["Ga", 0.7765, 0.785, 0.298], ["O", 0.5313, 0.2303, 0.6687], ["Ga", 0.9505, 0.4967, 0.4563], ["Ga", 0.9464, 0.2248, 0.7555], ["O", 0.8701, 0.2601, 0.6956], ["O", 0.4787, 0.414, 0.2128], ["O", 0.352, 0.7415, 0.2695], ["Ga", 0.8818, 0.4687, 0.7581], ["O", 0.4338, 0.0539, 0.2858], ["O", 0.8328, 0.0706, 0.7909], ["O", 0.7047, 0.3324, 0.7369], ["O", 0.5847, 0.7565, 0.7703], ["Nb", 0.1145, 0.6766, 0.5752], ["O", 0.6679, 0.1344, 0.5245], ["O", 0.6185, 0.9163, 0.5703], ["O", 0.9184, 0.8132, 0.7798], ["O", 0.4076, 0.3771, 0.5529], ["Ga", 0.2947, 0.5951, 0.6654], ["O", 0.3772, 0.4879, 0.4656], ["O", 0.2603, 0.4534, 0.2611], ["Ga", 0.9142, 0.3127, 0.3629], ["O", 0.4873, 0.6836, 0.6669], ["O", 0.8101, 0.3459, 0.4122], ["Ga", 0.2792, 0.8806, 0.4696], ["O", 0.8847, 0.5572, 0.8185], ["Ga", 0.2288, 0.048, 0.6855], ["O", 0.3003, 0.2581, 0.4079], ["O", 0.1921, 0.1455, 0.507], ["Ga", 0.7868, 0.5587, 0.3733], ["O", 0.9688, 0.2271, 0.2454], ["O", 0.966, 0.6915, 0.603], ["O", 0.262, 0.5866, 0.8436], ["O", 0.7946, 0.6673, 0.2438], ["O", 0.6736, 0.6168, 0.5103], ["Nb", 0.6565, 0.1612, 0.6808], ["O", 0.9866, 0.4631, 0.596], ["Ga", 0.1214, 0.1379, 0.3802], ["O", 0.7012, 0.0807, 0.4279], ["O", 0.1721, 0.1549, 0.2336], ["Ga", 0.4748, 0.3242, 0.3723], ["Nb", 0.7937, 0.6736, 0.5659], ["O", 0.5599, 0.4692, 0.7719], ["O", 0.9782, 0.6349, 0.7154], ["O", 0.7227, 0.4015, 0.2193], ["Ga", 0.7967, 0.383, 0.5741], ["Ga", 0.352, 0.2985, 0.4831], ["Ga", 0.5776, 0.1167, 0.3315], ["O", 0.7445, 0.9171, 0.3382], ["O", 0.063, 0.1823, 0.7163], ["O", 0.131, 0.0054, 0.3397], ["Ga", 0.2555, 0.3111, 0.6974], ["O", 0.2519, 0.9006, 0.6794], ["Ga", 0.5732, 0.5949, 0.4535], ["Ga", 0.2153, 0.5266, 0.7783], ["O", 0.0187, 0.4101, 0.7761], ["Nb", 0.4851, 0.0078, 0.5616], ["O", 0.1397, 0.9061, 0.4463], ["O", 0.7434, 0.7746, 0.6051], ["Ga", 0.1758, 0.7683, 0.7277], ["O", 0.4911, 0.9203, 0.3564], ["O", 0.724, 0.6686, 0.6981], ["O", 0.2846, 0.8671, 0.5455], ["O", 0.3091, 0.7353, 0.4489], ["O", 0.7641, 0.2238, 0.6103], ["O", 0.4401, 0.3434, 0.3047], ["Nb", 0.6364, 0.2195, 0.4596], ["Nb", 0.4568, 0.3173, 0.6092], ["Ga", 0.9901, 0.3231, 0.6361], ["O", 0.9479, 0.1444, 0.6103], ["O", 0.5855, 0.6413, 0.2876], ["Ga", 0.3159, 0.3196, 0.2506], ["Nb", 0.6314, 0.916, 0.3934], ["Ga", 0.6873, 0.9426, 0.7542], ["O", 0.7503, 0.9539, 0.6827], ["O", 0.8927, 0.051, 0.5138], ["O", 0.9387, 0.6291, 0.4162], ["Ga", 0.6224, 0.8331, 0.6317], ["O", 0.4595, 0.0251, 0.4782], ["O", 0.087, 0.4469, 0.4317], ["Ga", 0.7926, 0.0856, 0.5615], ["Ga", 0.9439, 0.0447, 0.6683], ["O", 0.5814, 0.7572, 0.4332], ["Ga", 0.521, 0.3172, 0.7312], ["O", 0.6062, 0.5026, 0.4017], ["O", 0.1704, 0.816, 0.7947], ["O", 0.3216, 0.1958, 0.7344], ["O", 0.4689, 0.428, 0.6718], ["O", 0.1811, 0.4055, 0.6538], ["O", 0.9787, 0.0033, 0.422], ["O", 0.1962, 0.799, 0.3547], ["O", 0.8724, 0.7437, 0.3481], ["Nb", 0.5523, 0.6014, 0.7302], ["Ga", 0.8784, 0.0906, 0.2994], ["O", 0.3248, 0.471, 0.7422], ["O", 0.2569, 0.672, 0.6108], ["Nb", 0.0175, 0.9962, 0.4907], ["O", 0.5222, 0.0067, 0.6342], ["O", 0.5935, 0.0372, 0.7346], ["H", 0.8852, 0.6769, 0.2365], ["H", 0.0698, 0.6009, 0.2113], ["H", 0.0317, 0.1983, 0.2293], ["H", 0.8234, 0.4297, 0.2197], ["H", 0.911, 0.8678, 0.893], ["H", 0.1769, 0.6575, 0.8733], ["H", 0.0806, 0.6616, 0.919], ["H", 0.3621, 0.6392, 0.8489]]}, "definitions": "The barrier for holes is the channel's valence edge less the insulator's, and that for electrons is the insulator's conduction edge less the channel's. By our own rule, the glass's valence edge passes over one filled level for every 20 anions, which in oxides usually puts it 0.2 to 0.7 eV under the highest, and with nitrogen can put it further. Its conduction edge passes over up to as many empty levels that are spread over fewer than ten atoms.", "run_times": ["r²SCAN and HSE06 on the channel in our DFT code, 2 runs (3 to 12 atoms): 8 to 30 s each on 16 vCPUs (AMD EPYC, Intel Xeon).", "melt, quench and vibrations of the glass with PET-MAD, 6 runs (112 atoms): 2,828 to 3,188 s each on 4 vCPUs (AMD EPYC).", "r²SCAN relaxation of the glass in our DFT code, 6 runs (112 atoms): 239 to 652 s each on 16 vCPUs (AMD EPYC).", "levels of the glass in our DFT code, once with HSE06 and twice with dielectric-dependent PBE0, 6 runs (112 atoms): 345 to 724 s each on 16 vCPUs (AMD EPYC, Intel Xeon).", "melt and quench of the film with PET-MAD, 16 runs (135 atoms): 1,476 to 3,249 s each on 4 vCPUs (AMD EPYC, Intel Xeon).", "relaxation of the sheet on the film with PET-MAD and D3, 16 runs (171 atoms): 397 to 659 s each on 4 vCPUs (AMD EPYC, Intel Xeon).", "r²SCAN+rVV10 relaxation of the stack in our DFT code, 16 runs (171 atoms): 58 to 159 s each on 16 vCPUs (AMD EPYC, Intel Xeon)."]}